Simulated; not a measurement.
{"formula": "Sr2FeSnO6", "space_group": "Fm-3m", "property": "plasma frequency and Fermi velocity", "method": {"name": "r²SCAN+U (U = 2.5 eV on Fe)", "program": "The DFT code and BoltzTraP2 26.3.1", "known_error": "In our tests on 28 metals, its plasma frequencies missed the measured ones by 13% in the median and were mostly too high, most of all in the magnets Fe and FeSn, at 1.7 and 2.6 times the measured."}, "notes": ["BoltzTraP2 interpolated the bands from 72 irreducible k-points. The sums over the Fermi surface are at 300 K, without spin–orbit coupling. The plasma frequency is Drude's, unscreened. All electrons are taken to have one mean free path λ, which isn't calculated. Correlations that make electrons heavier are left out.", "These figures depend on the U, and this method can leave a real Mott insulator metallic.", "These are the figures of the magnetic order that is given, and can change much with that order.", "The remaining notes are on the crystal's structure and ground state.", "r²SCAN+U can choose the wrong magnetic order, or give one to a crystal that really has none."], "caution": "The crystal's structure or ground state is in some doubt; see the notes after the results.", "values": {"plasma_frequency_eV": 2.0, "rms_fermi_velocity_1e5_m_per_s": 3.5, "resistivity_times_mean_free_path_1e-16_ohm_m2": 48.6, "spin_polarisation_of_current_percent": 100}, "structure": {"cell": {"a": 7.924}, "sites": [["Sr", "8c", 0.25, 0.25, 0.25], ["Fe", "4a", 0, 0, 0], ["Sn", "4b", 0.5, 0.5, 0.5], ["O", "24e", 0.2439, 0, 0]], "relaxed_in": "r²SCAN+U (U = 2.5 eV on Fe)", "starting_structure": "a calculated one from the Alexandria database"}, "ground_state": {"method": "r²SCAN+U", "program": "dft", "energy_above_hull_meV_per_atom": 61, "magnetic_order": "ferromagnetic"}, "notes_on_the_results": {"notes": ["The mean plasma frequency is 2.00 eV for the majority spin and 0.00 eV for the minority spin, which add in squares. In these sums the two spins have 0.16 and 0.00 states per eV and atom. With one relaxation time, the current's spin polarisation is 100%, in favour of the majority spin.", "The remaining notes are on the crystal's structure and ground state.", "Another structure of this formula, one from the Materials Project in space group Cmmm, lies 20 meV per atom below the crystal.", "The Fe ions lie on a symmetry axis and, by a rough count from the net moment, may have their d level partly filled, and no run started from a Jahn–Teller distortion that alternates from ion to ion. So r²SCAN+U could have missed a gap that needs such a distortion, or an order of the orbitals or charges.", "The crystal comes out as a metal with its U, which suits insulators: a U favours moments, and an order of charges or orbitals that would open a gap can be missed."]}, "run_times": {"this_property": ["r²SCAN+U single point with band energies (10 atoms, 9×9×9 k-mesh, bands at 35 k-points, spin-polarised): 18 s on 4 vCPUs (AMD EPYC).", "r²SCAN+U single point with band energies, 2 runs (10 atoms, 9×9×9 k-mesh, spin-polarised): 9 s (bands at 72 k-points) and 21 s (bands at 320 k-points) on 16 vCPUs (AMD EPYC).", "BoltzTraP2, band interpolation and Boltzmann transport, 2 runs (10 atoms, 8 bands): 4 s (35 irreducible k-points) and 6 s (72 irreducible k-points) on 4 vCPUs (AMD EPYC).", "Together these used 9.9 vCPU-minutes."]}}